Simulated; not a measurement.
{"formula": "La14Ru3Pt6", "space_group": "P3m1", "property": "Mössbauer parameters", "of": {"nucleus": "99Ru"}, "method": {"name": "r²SCAN", "program": "dft", "known_error": "In our tests its isomer shifts missed 11 measured ones by 0.06 mm/s on average, of a range of 1.9."}, "notes": ["The parameters are for atoms at rest. Velocities are for the γ ray of 89.4 keV. The coupling is eQVzz, for the excited level's tabulated quadrupole moment Q of +231 mb (Stone, IAEA, INDC(NDS)-0833, 2021). A site's number counts its element's sites in the structure's order.", "The isomer shift is against Ru metal, from the density at the nucleus by a straight line that is fitted to the measured shifts of 11 sites. Four of those are complex ions, which we calculated in salts of our own choice. We haven't compared this nucleus's calculated couplings with measured ones.", "Spin–orbit coupling is left out, which can move the gradients at and beside Pt. In our tests it moved some heavy elements' by next to nothing, and Bi's in Bi₂Se₃ by over half."], "values": {"sites": {"Ru1": {"isomer_shift_mm_per_s": 0.1, "quadrupole_coupling_mm_per_s": 0.67, "Vzz_1e21_V_per_m2": 8.67, "asymmetry": 0, "Vzz_axis": "along c (towards a neighbouring La)"}, "Ru2": {"isomer_shift_mm_per_s": 0.13, "quadrupole_coupling_mm_per_s": 0.8, "Vzz_1e21_V_per_m2": 10.3, "asymmetry": 0, "Vzz_axis": "along c (towards a neighbouring La)"}, "Ru3": {"isomer_shift_mm_per_s": 0.16, "quadrupole_coupling_mm_per_s": 0.16, "Vzz_1e21_V_per_m2": 2.03, "asymmetry": 0, "Vzz_axis": "along c"}}, "mean_isomer_shift_mm_per_s": 0.13}, "structure": {"cell": {"a": 10.243, "c": 7.255}, "sites": [["La", "1a", 0, 0, 0], ["La", "1b", "1/3", "2/3", 0.489], ["La", "3d", 0.1232, 0.8768, 0.4203], ["La", "3d", 0.2091, 0.7909, 0.9131], ["La", "3d", 0.5344, 0.4656, 0.2527], ["La", "3d", 0.7939, 0.2061, 0.7709], ["Ru", "1a", 0, 0, 0.6266], ["Ru", "1b", "1/3", "2/3", 0.1277], ["Ru", "1c", "2/3", "1/3", 0.0282], ["Pt", "3d", 0.4808, 0.5192, 0.6499], ["Pt", "3d", 0.8517, 0.1483, 0.1561]], "relaxed_in": "r²SCAN", "starting_structure": "a calculated one from the Alexandria database"}, "ground_state": {"method": "r²SCAN", "program": "dft", "energy_above_hull_meV_per_atom": 20, "magnetic_order": "none"}, "notes_on_the_results": {"notes": ["By Löwdin's projections, Ru1's d orbitals hold 7.55 electrons, and dxy + dx²−y² − (dxz + dyz)/2 − dz² is +0.07, with z along the axis of Vzz; Ru2's d orbitals hold 7.53 electrons, and dxy + dx²−y² − (dxz + dyz)/2 − dz² is +0.07, with z along the axis of Vzz; Ru3's d orbitals hold 7.58 electrons, and dxy + dx²−y² − (dxz + dyz)/2 − dz² is −0.01, with z along the axis of Vzz. These counts move charge from anions to cations, so they compare only between sites with like neighbours, and to about 0.03 electron. A positive imbalance makes Vzz more positive, but uneven p orbitals, which aren't counted, often outweigh it."]}, "run_times": {"this_property": ["r²SCAN single point with electric field gradients, 2 runs (23 atoms): 49 s (175 k-points) and 1.8 min (432 k-points) on 16 vCPUs (Intel Xeon).", "r²SCAN single point (23 atoms, 175 k-points): 85 s on 16 vCPUs (Intel Xeon).", "Together these used 64 vCPU-minutes."]}}